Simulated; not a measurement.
{"formula": "InGaO3", "space_group": "P6_3/mmc", "property": "the band gap as a Kohn–Sham gap plus an explicit derivative discontinuity", "method": {"name": "the GLLB-SC potential, starting from the crystal as relaxed in r²SCAN", "program": "GPAW 26.7.0", "run_in": "GLLB-SC", "in_general": "Kuisma and colleagues' potential (2010) models exact exchange, and jumps when an electron is added. It runs self-consistently on the ground state's structure, in any antiferromagnetic order, without spin–orbit coupling. Against measured gaps (Tran and Blaha's list, 2017), at measured cells, ours err by 0.35 eV without bias for 29 common s–p semiconductors. They average 0.8 eV too high for 19 wide-gap insulators, and 0.9 too low for four copper(I) compounds. GPAW gives the levels and the discontinuity, and our own scripts find the band edges. Any check in JDFTx uses pseudopotentials from an atomic solver of our own, since it can't read GPAW's files."}, "structure": {"cell": {"a": 3.321, "c": 12.045}, "sites": [["In", "2a", 0, 0, 0], ["Ga", "2c", "1/3", "2/3", 0.25], ["O", "2b", 0, 0, 0.25], ["O", "4f", "1/3", "2/3", 0.0875]], "relaxed_in": "r²SCAN", "starting_structure": "a measured one from the Crystallography Open Database"}, "values": {"band_gap_in_GLLB-SC_in_eV": 3.63, "excess_of_the_least_direct_gap_over_the_band_gap_in_GLLB-SC_in_eV": 0.21}, "notes_on_the_results": {"notes": ["Band gap in GLLB-SC, by GPAW, on the structure that r²SCAN gave: 3.63 eV, indirect, from a point near k = (0.23, 0.01, 0) to Γ. The least direct gap is 3.84 eV, at Γ. Here k is in the reciprocal axes of the conventional cell.", "The Kohn–Sham levels lie 2.62 eV apart, and the derivative discontinuity raises the empty ones by 1.01 eV.", "Band gap in r²SCAN itself, by our DFT code in the ground state: 2.22 eV, indirect, from a point near k = (0.25, 0, 0) to Γ."]}, "run_times": {"this_calculation": ["GPAW, GLLB-SC ground state and band-edge search (10 atoms, 98 k-points): 54 s on 16 vCPUs (AMD EPYC)."]}}